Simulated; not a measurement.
{"formula": "K2ReOCl5", "space_group": "Pnma", "property": "surface energy and band edges", "of": {"face": "(0 0 1)", "termination": "Cl, with O at 0.62 Å, Cl at 0.72 Å and Cl at 1.21 Å beneath it as cut"}, "method": {"name": "r²SCAN+rVV10 on a slab, with HSE06 for the band edges that are marked so", "program": "dft", "known_error": "In our tests on ten faces, ionisation energies were on average 0.4 eV off in HSE06 and 0.8 in r²SCAN, and up to 1.1 and 1.7 too low (MgO), and seven faces' affinities 0.3 and 0.4 eV off on average, and up to 0.9 and 1.2; the surface energy is untested."}, "notes": ["The band edges are the crystal's own, and leave out the face's states in the gap.", "The cut isn't flat, but goes round some atoms.", "The cut breaks 15.5 K–Cl (3.17 to 3.43 Å) bonds per nm², for the two new faces together.", "The slab is bare and stoichiometric. A learned potential (PET-OMat) chose its cut and starting positions, from which r²SCAN+rVV10 relaxed it, with its middle held. A reconstruction may have been missed.", "The values leave out spin–orbit coupling."], "caution": "The crystal's structure or ground state is in some doubt; see the notes after the results.", "structure": {"cell": {"a": 12.973, "b": 9.917, "c": 6.657}, "sites": [["K", "8d", 0.1397, 0.0012, 0.1753], ["Re", "4c", 0.4042, 0.25, 0.1675], ["O", "4c", 0.0041, 0.25, 0.489], ["Cl", "4c", 0.2506, 0.25, 0.4004], ["Cl", "4c", 0.2739, 0.25, 0.9175], ["Cl", "4c", 0.4992, 0.25, 0.4743], ["Cl", "8d", 0.1087, 0.5107, 0.6871]], "relaxed_in": "r²SCAN+rVV10", "starting_structure": "a calculated one from the Materials Project", "slab": {"atoms": 108, "thickness_A": 20.0, "surface_cell": {"a": 9.92, "b": 12.97, "gamma": 90.0}}}, "values": {"surface_energy_J_per_m2": 0.23, "ionisation_energy_eV": 5.63, "electron_affinity_eV": 4.6, "ionisation_energy_hse06_eV": 6.43, "electron_affinity_hse06_eV": 4.16, "gap_at_face_eV": 0.86, "filled_surface_states_above_valence_top_eV": 0.16, "tensile_surface_stress_averaged_over_directions_N_per_m": 0.0, "outer_atoms_move_out_from_slab_middle_A": {"Cl": -0.1}}, "ground_state": {"method": "r²SCAN+rVV10", "program": "dft", "energy_above_hull_meV_per_atom": 28, "magnetic_order": "none"}, "notes_on_the_results": {"notes": ["The remaining notes are on the crystal's structure and ground state.", "At its size, the gap in r²SCAN+rVV10 is typically 20 to 40% too narrow, by our tests, and can be under half the real one."]}, "run_times": {"this_property": ["The learned potential PET-OMat, first guess at the structure, which DFT may not use (36 atoms): 10 s on 4 vCPUs (AMD EPYC).", "The learned potential PET-OMat, screening and relaxations of candidate slabs, 4 runs: from 2.0 min (at most 128 atoms, 1 face) to 12 min (at most 128 atoms, 12 faces) on 16 vCPUs (AMD EPYC), summing to 23 min.", "r²SCAN+rVV10 relaxation in a fixed cell, 8 runs (cell with vacuum): from 23 s (36 atoms, 6 k-points, 7 steps) to 2.9 min (108 atoms, 6 k-points, 6 steps) on 16 vCPUs, summing to 12 min.", "r²SCAN+rVV10 single point, 15 runs: from 9 s (36 atoms, 20 k-points) to 99 s (108 atoms, 9 k-points, cell with vacuum) on 16 vCPUs, summing to 10 min.", "r²SCAN+rVV10 single point with band energies, 6 runs: from 13 s (36 atoms, 24 k-points, bands at 1 k-point) to 6.6 min (108 atoms, 4 k-points, bands at 12 k-points, cell with vacuum) on 16 vCPUs, summing to 12 min.", "HSE06 single point (36 atoms, 12 k-points): 15 s on 32 vCPUs (AMD EPYC).", "HSE06 single point, 4 runs (cell with vacuum): from 59 s (36 atoms, 6 k-points) to 3.9 min (72 atoms, 4 k-points) on 16 vCPUs, summing to 8.6 min.", "Together these used 18 vCPU-hours.", "These runs were for 4 cuts of its faces together."]}}